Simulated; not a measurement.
{"formula": "CaV2O4", "space_group": "P2_1/c", "property": "barrier to an ion's migration", "of": {"ion": "Ca", "charge": 2, "mechanism": "interstitial", "path": "the easiest"}, "method": {"name": "a search for hops in the learned potential PET-OMat, which gave no path to be calculated in r²SCAN+U (U = 1 eV on V)", "program": "UPET 0.3.1 and ASE 3.30", "known_error": "For insulators' own interstitials we have compared only four barriers with measurements, and plain r²SCAN was 0.2 to 0.4 eV too low for F in three fluorites, and 0.06 for Ag in AgBr; none of those tests was on a magnet."}, "notes": ["Within one search, any second potential only recalculates the energies, with no atom moved, and its figures aren't given here.", "The remaining notes are on the crystal's structure and ground state.", "In our tests on oxides, the gap in r²SCAN with a U missed measured ones by 0.5 eV on average, and was about as often too wide as too narrow.", "r²SCAN+U can choose the wrong magnetic order, or give one to a crystal that really has none.", "With a U, an order of the d orbitals can distort a crystal far more than it really does."], "values": {"barrier_eV": null}, "structure": {"cell": {"a": 3.022, "b": 10.664, "c": 9.205, "beta": 90.95}, "sites": [["Ca", "4e", 0.2388, 0.154, 0.2455], ["V", "4e", 0.2512, 0.1124, 0.5673], ["V", "4e", 0.2543, 0.6042, 0.5803], ["O", "4e", 0.223, 0.2185, 0.9788], ["O", "4e", 0.2495, 0.5722, 0.0807], ["O", "4e", 0.2604, 0.5254, 0.3821], ["O", "4e", 0.2699, 0.6632, 0.7897]], "relaxed_in": "r²SCAN+U (U = 1 eV on V)", "starting_structure": "a measured one from the Crystallography Open Database"}, "ground_state": {"method": "r²SCAN+U", "program": "dft", "energy_above_hull_meV_per_atom": 0, "magnetic_order": "antiferromagnetic"}, "notes_on_the_results": {"notes": ["No barrier is given, since in the learned potential PET-OMat the extra Ca takes a site of V and pushes that atom out, which would then move on in its place.", "The search ran in the learned potential PET-OMat, in a supercell of 112 atoms that repeats every 10.9 Å, with the crystal's lattice held. The interstitial and its saddles were then relaxed again in a cell of 224 atoms (12.1 Å), whose energies are given. The potential has no notion of charge.", "The interstitial can rest in several forms. Form A is at (0.25, 0.87, 0.05), with 6 O at 2.09 to 2.39 Å and 1 V at 2.53 Å (1 atom of V has moved 2.1 Å). Form B, which is as low, is at (0.25, 0.00, 0.29), with 5 O at 2.04 to 2.21 Å, 4 V at 2.50 to 2.88 Å and 1 Ca at 2.38 Å.", "Energies are counted from the interstitial's lowest form. The interstitial's lowest hops are one from form B to form B, of 3.02 Å along a, with its saddle at 1.32 eV; one from form A to form B, in which 2 atoms move together, by 3.16 and 1.74 Å, at 1.79 eV; one from form A to form B, in which 2 atoms move together, by 3.09 and 1.74 Å, at 1.79 eV; one from form B to form B, in which 2 atoms move together, by 3.97 and 1.74 Å, at 2.17 eV; one from form A to form B, of 3.79 Å, at 2.21 eV. Of 44 candidate hops, 20 were followed to a saddle, and 10 of those proved to be several hops in a row. The search dropped 6 of the 44 beforehand, for lying over about 5 eV halfway or for sliding to another resting place.", "As the potential relaxes them, without DFT, the hops that it followed to a saddle cross the crystal along a at 1.32 eV, which fails a check and may be far off. That figure doesn't count as a value. Halfway along, and roughly relaxed by the potential in the smaller cell, one hop whose saddle wasn't reached lies at 0.43 eV. The search broke down there, so that is no result. Its band had its highest image at 2.25 eV when given up, which is no result either. Every barrier, place, length and energy here, but the perfect crystal's, comes from structures that the learned potential relaxed and DFT didn't.", "The remaining notes are on the crystal's structure and ground state.", "The crystal's relaxation began in space group Pnma with 28 atoms in the primitive cell, and didn't keep that symmetry."]}, "run_times": {"this_property": ["The learned potential PET-OMat, relaxations and nudged elastic bands for an interstitial's hops, then single points of the smaller cell in MACE-MPA-0 (113 atoms, at least 20 paths, minima and saddles relaxed again with 225 atoms): 4.4 h on 16 vCPUs (Intel Xeon)."]}}